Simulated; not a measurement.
{"formula": "GdCu3Fe4O12", "space_group": "Im-3", "property": "surface energy and band edges", "of": {"face": "(2 1 1)", "terminations": ["O, with O at 0.65 Å beneath it as cut", "O, with GdCuFe2O2 at 0.65 Å beneath it as cut"]}, "method": {"name": "r²SCAN+U (U = 2.5 eV on Fe) on a slab", "program": "dft"}, "notes": ["The cut isn't flat, but goes round some atoms.", "The cut breaks 12.0 Fe–O (2.00 Å), 9.0 Gd–O (2.59 Å) and 3.0 Cu–O (1.86 Å) bonds per nm², for the two new faces together.", "The slab's two sides differ, so its energy and stress are their means, and any pair of numbers is in the order of the terminations.", "With a U, the d or f electrons at a face may have several states, and no other was sought.", "The slab is bare and stoichiometric. A learned potential (PET-OMat, with Tb for Gd) chose its cut.", "The remaining notes are on the crystal's structure and ground state.", "The measured crystal that matches it was made under high pressure, and may be only metastable at normal pressure.", "r²SCAN binds monovalent Cu in oxides too weakly against divalent Cu and the metal, by about 0.1 eV for each Cu atom in our test against measurement. So it makes Cu₂O unstable against CuO and Cu, though the real one is stable.", "In our tests on oxides, the gap in r²SCAN with a U missed measured ones by 0.5 eV on average, and was about as often too wide as too narrow.", "r²SCAN+U can choose the wrong magnetic order, or give one to a crystal that really has none."], "caution": "Some of these results are doubtful; see the notes after them.", "values": {"mean_surface_energy_J_per_m2": null, "ionisation_energy_eV": null, "electron_affinity_eV": null}, "structure": {"cell": {"a": 7.379}, "sites": [["Gd", "2a", 0, 0, 0], ["Cu", "6b", 0, 0.5, 0.5], ["Fe", "8c", 0.25, 0.25, 0.25], ["O", "24g", 0, 0.1654, 0.3096]], "relaxed_in": "r²SCAN+U (U = 2.5 eV on Fe)", "starting_structure": "a measured one from the Crystallography Open Database", "slab": {"atoms": 240, "thickness_A": 18.1, "surface_cell": {"a": 10.44, "b": 12.78, "gamma": 90.0}}}, "ground_state": {"method": "r²SCAN+U", "program": "dft", "energy_above_hull_meV_per_atom": 13, "magnetic_order": "antiferromagnetic"}, "notes_on_the_results": {"notes": ["Those differ slightly, which adds to the error of any difference between the runs, and can by itself fail a check.", "As cut, the slab has an electric field inside, from a polar cut or from charge that passes between its sides, and it wasn't relaxed. Another termination of this face needn't have one. Such a field tilts a slab's levels, and makes its energy depend on its thickness. So its figures are unreliable, and none is given as a value."], "on_the_method": {"known_error": "None applies, since it gives no value."}}, "run_times": {"this_property": ["The learned potential PET-OMat, first guess at the structure, which DFT may not use (40 atoms): 8 s on 4 vCPUs (Intel Xeon).", "The learned potential PET-OMat, screening and relaxations of candidate slabs, 7 runs: from 10 s (at most 96 atoms) to 3.3 min (at most 189 atoms, 1 face) on 16 vCPUs, summing to 12 min.", "r²SCAN+U single point, 10 runs (spin-polarised): from 76 s (80 atoms, 9 k-points, cell with vacuum) to 20 min (80 atoms, 48 k-points, cell with vacuum) on 16 vCPUs, summing to 94 min.", "r²SCAN+U single point, 3 runs (40 atoms, spin-polarised): from 30 s (24 k-points) to 72 s (30 k-points) on 4 vCPUs (Intel Xeon), summing to 2.9 min.", "r²SCAN+U single point, 2 runs (spin-polarised, cell with vacuum): 10 min (120 atoms, 48 k-points) and 64 min (240 atoms, 30 k-points) on 32 vCPUs.", "r²SCAN+U relaxation in a fixed cell, 4 runs (spin-polarised, cell with vacuum): from 3.8 min (80 atoms, 9 k-points, 6 steps) to 12 min (120 atoms, 9 k-points, 5 steps) on 16 vCPUs (Intel Xeon), summing to 31 min.", "r²SCAN+U relaxation in a fixed cell (120 atoms, 20 k-points, spin-polarised, cell with vacuum, 6 steps): 12 min on 32 vCPUs (Intel Xeon).", "r²SCAN+U single point with band energies (120 atoms, 48 k-points, bands at 17 k-points, spin-polarised, cell with vacuum): 27 min on 32 vCPUs (Intel Xeon).", "r²SCAN+U single point with band energies (40 atoms, 3×3×3 k-mesh, bands at 1 k-point, spin-polarised): 34 s on 4 vCPUs (Intel Xeon).", "r²SCAN+U single point with band energies (120 atoms, 16 k-points, bands at 20 k-points, spin-polarised, cell with vacuum): 20 min on 16 vCPUs (Intel Xeon).", "HSE06 single point with band energies (40 atoms, 3×3×3 k-mesh, bands at 2 k-points, spin-polarised): 78 s on 32 vCPUs (Intel Xeon).", "HSE06 single point (80 atoms, 6 k-points, spin-polarised, cell with vacuum): 21 min on 16 vCPUs (Intel Xeon).", "HSE06 single point (80 atoms, 9 k-points, spin-polarised, cell with vacuum): 17 min on 32 vCPUs (Intel Xeon).", "r²SCAN+U single point, with its SCF unconverged (200 atoms, 4 k-points, spin-polarised, cell with vacuum): 73 min on 32 vCPUs (AMD EPYC).", "r²SCAN+U single point, out of memory (200 atoms, 4 k-points, spin-polarised, cell with vacuum): 11 s on 32 vCPUs (AMD EPYC).", "r²SCAN+U single point (200 atoms, 4 k-points, spin-polarised, cell with vacuum): 20 min on 32 vCPUs (Intel Xeon).", "r²SCAN+U single point, unfinished (200 atoms, 36 k-points, spin-polarised, cell with vacuum): 23 min on 32 vCPUs (Intel Xeon).", "Together these used 179 vCPU-hours.", "These runs were for 4 cuts of its faces together."]}}